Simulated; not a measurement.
{"formula": "Ca2Zn5Si3", "space_group": "P4mm", "property": "electric field gradients and quadrupole couplings", "method": {"name": "r²SCAN", "program": "dft", "known_error": "In our tests on 74 crystals, 83 quadrupole couplings of various elements lay typically 10% from the measured ones, and within 25% four times in five, though small ones can be far off."}, "notes": ["The gradients are for atoms at rest. Vzz is the tensor's principal value of largest size. A coupling is the size of eQVzz/h, for the isotope's tabulated quadrupole moment Q (Stone, IAEA, INDC(NDS)-0833, 2021). A site's number counts its element's sites in the structure's order."], "structure": {"cell": {"a": 4.11, "c": 10.561}, "sites": [["Ca", "1a", 0, 0, 0], ["Ca", "1b", 0.5, 0.5, 0.5044], ["Zn", "1a", 0, 0, 0.3891], ["Zn", "2c", 0.5, 0, 0.2487], ["Zn", "2c", 0.5, 0, 0.7531], ["Si", "1a", 0, 0, 0.6161], ["Si", "1b", 0.5, 0.5, 0.1124], ["Si", "1b", 0.5, 0.5, 0.8899]], "relaxed_in": "r²SCAN", "starting_structure": "a guess, made by putting other elements into another crystal's structure, and relaxing or resizing it with learned potentials"}, "values": {"sites": {"Ca1": {"Vzz_1e21_V_per_m2": 0.94, "asymmetry": 0.0, "isotope": "43Ca", "quadrupole_coupling_size_MHz": 0.93, "highest_NQR_line_MHz": 0.199}, "Ca2": {"Vzz_1e21_V_per_m2": 1.14, "asymmetry": 0.0, "isotope": "43Ca", "quadrupole_coupling_size_MHz": 1.13, "highest_NQR_line_MHz": 0.241}, "Zn1": {"Vzz_1e21_V_per_m2": -3.13, "asymmetry": 0.0, "Vzz_axis": "along c (towards a neighbouring Si)", "isotope": "67Zn", "quadrupole_coupling_size_MHz": 9.23, "highest_NQR_line_MHz": 2.77}, "Zn2": {"Vzz_1e21_V_per_m2": -3.32, "asymmetry": 0.26, "Vzz_axis": "along c", "isotope": "67Zn", "quadrupole_coupling_size_MHz": 9.78, "highest_NQR_line_MHz": 2.9}, "Zn3": {"Vzz_1e21_V_per_m2": -2.8, "asymmetry": 0.49, "Vzz_axis": "along c", "isotope": "67Zn", "quadrupole_coupling_size_MHz": 8.27, "highest_NQR_line_MHz": 2.38}, "Si1": {"Vzz_1e21_V_per_m2": -0.36, "asymmetry": 0.0}, "Si2": {"Vzz_1e21_V_per_m2": 1.54, "asymmetry": 0.0}, "Si3": {"Vzz_1e21_V_per_m2": 0.89, "asymmetry": 0.0}}}, "ground_state": {"method": "r²SCAN", "program": "dft", "energy_above_hull_meV_per_atom": 0, "magnetic_order": "none"}, "notes_on_the_results": {"notes": ["At Ca1, Ca2, Si1, Si2 and Si3, a coarser mesh of k-points may change the gradient by up to a quarter, or by 0.04 × 10²¹ V/m² where it is small."]}, "run_times": {"this_property": ["r²SCAN single point with electric field gradients (10 atoms, 2,250 k-points): 21 s on 16 vCPUs (AMD EPYC).", "r²SCAN single point with electric field gradients (10 atoms, 1,014 k-points): 28 s on 4 vCPUs (AMD EPYC).", "Together these used 7.5 vCPU-minutes."]}}